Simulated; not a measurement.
{"formula": "La2YNi", "space_group": "Cmcm", "property": "orbital make-up of the electronic states", "method": {"name": "r²SCAN, with Löwdin's projections of the states", "program": "our DFT code", "known_error": "In our tests on 61 crystals, our DFT code and VASP agreed within 0.05 eV on a centre and 1 point on a share nine times in ten, but another choice of orbitals often changes a share by 10 to 60% of itself, and typically moves a centre by 0.1 eV, or by 0.3 for an early metal's d and 0.7 for a metal's p."}, "notes": ["Our DFT code projects the states on free atoms' orbitals, made orthogonal by Löwdin's method, and our own script averages over energy, so counts and shares are approximate.", "A shell's centre is the mean energy of the middle 80% of its filled states, over all its element's atoms, and its marks are the means around their 10% and 90% points. Its count includes its share of the bonds, so a formally empty shell has one too.", "Energies are from the Fermi level, and states are counted down to −12 eV, or −17 for La 5d and Y 4d. A shell may have gaps between its marks, so its centre is a mean and needn't be a level. Weight in a distant band can pull a mark far out, and the centre too.", "Densities of states are of both spins, and are converged to about 5%, except beside narrow peaks and in dips. Those at the Fermi level are averaged over about 0.1 eV, so beside a steep edge they take in its tail.", "The rest of the states lies in shells that aren't named, such as most elements' outer s, or in no orbital, as between the atoms. Most metals' empty p shells aren't projected on, so their neighbours' counts and shares take in part of that weight.", "The d shells of La and Y are wide enough to take in part of the neighbours' states, so their weight in the filled states and at the Fermi level can be too high.", "The f shell of La is empty in the free atom, so its count is mixed in from other states, and its weight in the filled states and at the Fermi level depends much on the projection."], "caution": "The crystal's structure or ground state is in some doubt; see the notes after the results.", "structure": {"cell": {"a": 5.044, "b": 11.978, "c": 7.613}, "sites": [["La", "8f", 0, 0.1512, 0.0312], ["Y", "4c", 0, 0.4679, 0.25], ["Ni", "4c", 0, 0.6987, 0.25]], "relaxed_in": "r²SCAN", "starting_structure": "a calculated one from the Alexandria database"}, "values": {"filled_shells": {"La 5d": {"electrons_per_atom": 2.5, "centre_eV": -1.44, "lower_mark_eV": -2.9, "upper_mark_eV": -0.3}, "La 4f": {"electrons_per_atom": 0.2, "centre_eV": -1.22, "lower_mark_eV": -2.3, "upper_mark_eV": -0.2}, "Y 4d": {"electrons_per_atom": 1.8, "centre_eV": -1.06, "lower_mark_eV": -2.5, "upper_mark_eV": -0.2}, "Ni 3d": {"electrons_per_atom": 8.8, "centre_eV": -1.96, "lower_mark_eV": -2.3, "upper_mark_eV": -1.3}}, "states_at_the_fermi_level_per_eV_per_atom": 0.88, "mean_states_per_eV_per_atom_in_ranges_from_the_fermi_level": {"−1.5 to 0 eV": 1.02, "−0.3 to 0 eV": 0.95, "0 to 0.3 eV": 0.9, "0 to 1.5 eV": 1.18}, "shares_at_the_fermi_level_percent": {"La 5d": 45, "Y 4d": 28, "Ni 3d": 10, "La 4f": 5, "the rest": 12}, "states_at_the_fermi_level_per_eV_per_atom_of_its_element": {"La 5d": 0.8, "La 4f": 0.09, "Y 4d": 0.99, "Ni 3d": 0.35}}, "ground_state": {"method": "r²SCAN", "program": "our DFT code", "energy_above_hull_meV_per_atom": 67, "magnetic_order": "ferromagnetic"}, "notes_on_the_results": {"notes": ["Within 1.5 eV of the Fermi level the density of states, per eV and atom and averaged over about 0.1 eV, is highest (1.72) at the upper end of that range. Within 1.5 eV of the Fermi level it is lowest (0.62) at −1.20 eV.", "The remaining notes are on the crystal's structure and ground state.", "Another structure of this formula, one from Alexandria in space group Pnma, lies 41 meV per atom below the crystal.", "DFT often gives a metal weak moments that the real one lacks, so this one's may not be real."]}, "run_times": {"this_property": ["Our DFT code, r²SCAN single point with density of states (8 atoms, 320 k-points, 1,764-point k-mesh for the density of states, spin-polarised): 70 s on 16 vCPUs (AMD EPYC)."]}}